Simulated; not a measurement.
{"formula": "Ba2SnTeS5", "space_group": "Cmc2_1", "property": "Bader charges", "method": {"name": "r²SCAN+rVV10, with Bader's analysis of the density", "program": "our DFT code", "known_error": "In our tests on over 100 crystals, our DFT code's and VASP's mean charges of an element differed by 0.01 e in the median, and by about 0.3 e at most, in perchlorates, where our DFT code's match a calculation with all the electrons."}, "notes": ["Sites are numbered by element in the order of the structure's list, and are given only where an element's atoms differ by 0.05 e or more.", "A Bader charge is not an oxidation state: in a salt it's usually smaller, and in an alloy it also counts how the atoms share the space.", "Our own script averages the atoms' charges, and gives any maximum of the density on a bond between two like atoms of a non-metal or metalloid to those atoms.", "Electrons between the atoms, as in an electride, count as an atom's unless the density has a maximum there.", "The values leave out spin–orbit coupling."], "structure": {"cell": {"a": 4.601, "b": 17.375, "c": 12.555}, "sites": [["Ba", "4a", 0, 0.1064, 0], ["Ba", "4a", 0, 0.1376, 0.3642], ["Sn", "4a", 0, 0.4448, 0.2589], ["Te", "4a", 0, 0.2159, 0.6433], ["S", "4a", 0, 0.029, 0.6823], ["S", "4a", 0, 0.2893, 0.0509], ["S", "4a", 0, 0.3208, 0.3507], ["S", "4a", 0, 0.3524, 0.6783], ["S", "4a", 0, 0.481, 0.9249]], "relaxed_in": "r²SCAN+rVV10", "starting_structure": "a calculated one from the Alexandria database"}, "values": {"mean_charges_e": {"Ba": 1.51, "Sn": 1.32, "Te": 0.76, "S": -1.02}, "charges_of_unlike_sites_e": {"S1": -0.96, "S2": -0.83, "S3": -1.13, "S4": -1.0, "S5": -1.18}, "mean_basin_volumes_Å3": {"Ba": 26.8, "Sn": 19.8, "Te": 26.5, "S": 30.2}}, "ground_state": {"method": "r²SCAN+rVV10", "program": "our DFT code", "energy_above_hull_meV_per_atom": 90, "magnetic_order": "none"}, "run_times": {"this_property": ["Our DFT code, r²SCAN+rVV10 single point with Bader charges (18 atoms, 180 k-points): 33 s on 16 vCPUs (AMD EPYC)."]}}